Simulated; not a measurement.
{"formula": "Ir3Si", "space_group": "I4/mcm", "property": "surface energy and work function", "of": {"face": "(1 1 0)", "terminations": ["Ir2Si2, with Ir at 1.37 Å beneath it as cut", "Ir, with 2 Ir at 0.49 Å beneath it as cut"]}, "method": {"name": "r²SCAN on a slab", "program": "dft", "known_error": "In our r²SCAN tests, work functions were 0.2 eV too low on average and up to 0.7 (37 faces of 16 crystals), and five elements' mean surface energies within 21% of measurement; compounds' are untested."}, "notes": ["The surface stress is rough: in our test on one face of a metal, it went from 0.8 to 1.9 N/m with the mesh and the thickness.", "The cut breaks 30.4 Ir–Ir (2.71 to 2.77 Å) and 20.3 Ir–Si (2.42 to 2.62 Å) bonds per nm², for the two new faces together.", "The slab's two sides differ, so its energy and stress are their means, and any pair of numbers is in the order of the terminations.", "The slab is bare and stoichiometric. A learned potential (PET-OMat) chose its cut and starting positions, from which r²SCAN relaxed it, with its middle held. A reconstruction may have been missed, and no other thickness was tried.", "The values leave out spin–orbit coupling."], "values": {"mean_surface_energy_J_per_m2": 3.08, "work_function_eV": [4.98, 5.25], "mean_tensile_surface_stress_averaged_over_directions_N_per_m": 2.1, "outer_atoms_move_out_from_slab_middle_A": [{"Ir": -0.03, "Si": -0.14}, {"Ir": -0.24}]}, "structure": {"cell": {"a": 5.244, "c": 7.978}, "sites": [["Ir", "4a", 0, 0, 0.25], ["Ir", "8h", 0.184, 0.684, 0], ["Si", "4b", 0, 0.5, 0.25]], "relaxed_in": "r²SCAN", "starting_structure": "a calculated one from the Materials Project", "slab": {"atoms": 24, "thickness_A": 11.1, "surface_cell": {"a": 5.45, "b": 5.45, "gamma": 94.2}}}, "ground_state": {"method": "r²SCAN", "program": "dft", "energy_above_hull_meV_per_atom": 29, "magnetic_order": "none"}, "notes_on_the_results": {"notes": ["Another cut of this face gives 2.79 J/m²."]}, "run_times": {"this_property": ["The learned potential PET-OMat, first guess at the structure, which DFT may not use (8 atoms): 7 s on 4 vCPUs (Intel Xeon).", "The learned potential PET-OMat, screening and relaxations of candidate slabs, 3 runs (at most 112 atoms): from 30 s (1 face) to 6.5 min (12 faces) on 16 vCPUs (AMD EPYC), summing to 7.5 min.", "r²SCAN relaxation in a fixed cell, 4 runs (24 atoms, 49 k-points, cell with vacuum): from 44 s to 5.2 min (both of those: 5 steps) on 16 vCPUs, summing to 11 min.", "r²SCAN single point, 4 runs (24 atoms, cell with vacuum): from 21 s (121 k-points) to 1.8 min (110 k-points) on 16 vCPUs, summing to 3.4 min.", "r²SCAN single point, 3 runs (8 atoms): from 29 s (1,800 k-points) to 48 s (1,650 k-points) on 4 vCPUs (AMD EPYC), summing to 1.9 min.", "Together these used 5.9 vCPU-hours.", "These runs were for 4 cuts of its faces together."]}}